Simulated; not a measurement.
{"formula": "V(SO4)F", "space_group": "P-1", "property": "electric field gradients and quadrupole couplings", "method": {"name": "r²SCAN+U (U = 1 eV on V)", "program": "dft", "known_error": "In our tests on 74 crystals, none a known magnet or with a U, 83 quadrupole couplings lay typically 10% from the measured ones, but small ones can be far off, and in four salts with nearly degenerate d orbitals Fe's Mössbauer splittings were mostly 1.6 to 3 times too large."}, "notes": ["The gradients are for atoms at rest. Vzz is the tensor's principal value of largest size. A coupling is the size of eQVzz/h, for the isotope's tabulated quadrupole moment Q (Stone, IAEA, INDC(NDS)-0833, 2021). A site's number counts its element's sites in the structure's order.", "The gradients are those of the magnetic state, whose order, uneven filling of the orbitals or slight distortion can give a site a gradient or an asymmetry that the structure's symmetry forbids. Where it makes a site's atoms differ, the largest is given. An NQR line leaves out the hyperfine field of that order, which would split it.", "The remaining notes are on the crystal's structure and ground state.", "In our tests on oxides, the gap in r²SCAN with a U missed measured ones by 0.5 eV on average, and was about as often too wide as too narrow.", "r²SCAN+U can choose the wrong magnetic order, or give one to a crystal that really has none."], "caution": "The crystal's structure or ground state is in some doubt; see the notes after the results.", "structure": {"cell": {"a": 5.151, "b": 5.187, "c": 7.269, "alpha": 108.18, "beta": 109.31, "gamma": 95.24}, "sites": [["V", "1a", 0, 0, 0], ["V", "1b", 0, 0, 0.5], ["S", "2i", 0.3336, 0.6343, 0.2622], ["O", "2i", 0.1314, 0.6699, 0.37], ["O", "2i", 0.2692, 0.761, 0.1022], ["O", "2i", 0.3113, 0.3322, 0.1634], ["O", "2i", 0.3788, 0.2468, 0.582], ["F", "2i", 0.112, 0.9425, 0.7644]], "relaxed_in": "r²SCAN+U (U = 1 eV on V)", "starting_structure": "a guess, made by putting other elements into another crystal's structure, and relaxing or resizing it with learned potentials"}, "values": {"sites": {"V1": {"Vzz_1e21_V_per_m2": -8.2, "asymmetry": 0.14, "Vzz_axis": "at 79° to its shortest bond (to F)", "isotope": "51V", "quadrupole_coupling_size_MHz": 10.3, "highest_NQR_line_MHz": 2.2}, "V2": {"Vzz_1e21_V_per_m2": -7.67, "asymmetry": 0.36, "Vzz_axis": "at 65° to its shortest bond (to F)", "isotope": "51V", "quadrupole_coupling_size_MHz": 9.64, "highest_NQR_line_MHz": 2.04}, "S": {"Vzz_1e21_V_per_m2": 0.93, "asymmetry": 0.38, "isotope": "33S", "quadrupole_coupling_size_MHz": 1.56, "highest_NQR_line_MHz": 0.798}, "O1": {"Vzz_1e21_V_per_m2": 13.9, "asymmetry": 0.09, "isotope": "17O", "quadrupole_coupling_size_MHz": 8.58, "highest_NQR_line_MHz": 2.57}, "O2": {"Vzz_1e21_V_per_m2": 14.0, "asymmetry": 0.15, "isotope": "17O", "quadrupole_coupling_size_MHz": 8.69, "highest_NQR_line_MHz": 2.6}, "O3": {"Vzz_1e21_V_per_m2": 14.2, "asymmetry": 0.09, "isotope": "17O", "quadrupole_coupling_size_MHz": 8.77, "highest_NQR_line_MHz": 2.63}, "O4": {"Vzz_1e21_V_per_m2": 14.5, "asymmetry": 0.1, "isotope": "17O", "quadrupole_coupling_size_MHz": 8.95, "highest_NQR_line_MHz": 2.68}, "F": {"Vzz_1e21_V_per_m2": 9.62, "asymmetry": 0.1}}}, "ground_state": {"method": "r²SCAN+U", "program": "dft", "energy_above_hull_meV_per_atom": 0, "magnetic_order": "ferromagnetic", "kind_of_order_is_decided_in_this_method": false}, "notes_on_the_results": {"notes": ["By Löwdin's projections, V1's d orbitals hold 3.11 electrons, and dxy + dx²−y² − (dxz + dyz)/2 − dz² is −0.69, with z along the axis of Vzz; V2's d orbitals hold 3.10 electrons, and dxy + dx²−y² − (dxz + dyz)/2 − dz² is −0.57, with z along the axis of Vzz. These counts move charge from anions to cations, so they compare only between sites with like neighbours, and to about 0.03 electron. A positive imbalance makes Vzz more positive, but uneven p orbitals, which aren't counted, often outweigh it.", "The remaining notes are on the crystal's structure and ground state.", "The magnetic order is undecided, since the lowest states are too close to rank with confidence.", "The gap depends on the order: in r²SCAN+U and on the same k-points, another state, with opposed spins and no net moment, has a gap that is 0.28 eV wider.", "The electrons with a U may settle in several states, and this is the lowest that a search found in this cell."]}, "run_times": {"this_property": ["r²SCAN+U single point with electric field gradients (14 atoms, 280 k-points, spin-polarised): 37 s on 16 vCPUs (AMD EPYC).", "r²SCAN+U single point (14 atoms, 280 k-points, spin-polarised): 43 s on 16 vCPUs (AMD EPYC).", "Together these used 21 vCPU-minutes."]}}